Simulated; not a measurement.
{"formula": "SrAs", "space_group": "Immm", "property": "effective masses", "method": {"name": "r²SCAN+rVV10 without spin–orbit coupling or phonons, as the bare bands' conductivity masses, averaged over each edge's carriers at 300 K", "program": "The DFT code and BoltzTraP2 26.3.1", "known_error": "Our tests don't cover masses that fail their checks, or that are from a gap under 0.1 eV."}, "caution": "Some of these results are doubtful; see the notes after them.", "values": {"electron_mass_mₑ": null, "hole_mass_mₑ": null}, "structure": {"cell": {"a": 4.624, "b": 6.774, "c": 8.25}, "sites": [["Sr", "4i", 0, 0, 0.2771], ["As", "4g", 0, 0.3164, 0]], "relaxed_in": "r²SCAN+rVV10", "starting_structure": "a calculated one from the Alexandria database"}, "ground_state": {"method": "r²SCAN+rVV10", "program": "dft", "energy_above_hull_meV_per_atom": 92, "magnetic_order": "none"}, "notes_on_the_results": {"notes": ["Carrier masses, by BoltzTraP2 on the DFT code's bands in r²SCAN+rVV10 without spin–orbit coupling, whose gap is 0.06 eV. They are averaged over the carriers in all of a band edge's valleys at 300 K, with one relaxation time. Below, k is in the reciprocal axes of the conventional cell. The figures in these notes are only a guide, and aren't given as values.", "Electrons, whose edge lies at a point near k = (0, 0.5, 0): 0.19 mₑ along b, 0.66 along a and 0.85 along c, with a harmonic mean of 0.38. Their density-of-states mass, with all bands and valleys, is 0.70 mₑ. At the edge's own wavevector, the next band lies 1.22 eV higher. Among the states within 0.1 eV of the edge, that vertical distance falls to about 1.06 eV.", "Holes, whose edge lies at the zone-boundary point k = (0, 0, 1): 0.31 mₑ along a, 0.53 along b and 0.53 along c, with a harmonic mean of 0.43. Their density-of-states mass, with all bands and valleys, is 0.43 mₑ. At the edge's own wavevector, the next band lies 0.95 eV lower. Among the states within 0.1 eV of the edge, that vertical distance falls to about 0.87 eV.", "With a gap under 0.1 eV the masses are unsure, since a slight error in the levels could close it, or change a light mass greatly.", "The remaining notes are on the crystal's structure and ground state.", "The crystal lies 92 meV per atom above another structure of this formula, one from the Materials Project in space group P-62m.", "In r²SCAN+rVV10, a gap as narrow as this crystal's is often half the real one, or less."]}, "run_times": {"this_property": ["r²SCAN+rVV10 single point with band energies (4 atoms, 360 k-points, bands at 89 k-points): 12 s on 4 vCPUs (Intel Xeon).", "r²SCAN+rVV10 single point with band energies, 4 runs (4 atoms, 360 k-points): from 6 s (bands at 320 k-points) to 9 s (bands at 256 k-points) on 16 vCPUs (Intel Xeon), summing to 30 s.", "BoltzTraP2, band interpolation and Boltzmann transport (4 atoms, 2 bands, 582 irreducible k-points): 7 s on 4 vCPUs (AMD EPYC).", "Together these used 9.3 vCPU-minutes."]}}